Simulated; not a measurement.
{"formula": "K2GeF6", "space_group": "P-3m1", "property": "point defect", "of": {"defect": "O on F's site"}, "method": {"name": "HSE06 supercell at one k-point, with the atoms held where r²SCAN left them after a search in PBEsol, and corrected for its size", "program": "VASP 6.6.1, with our DFT code for the band gap and the permittivities, and pydefect 0.10.1 for the correction"}, "notes": ["Charges from +3 to −1 were calculated, in a supercell of 54 atoms whose images lie 9.7 Å apart. There, at one mean-value k-point, away from Γ, VASP relaxed 15 defect structures with PBEsol, and then, with r²SCAN, the best at each charge that the defect held. A relaxation stops, often at its first step in the second functional, once it is predicted to gain under 4 meV more in the first or 8 meV in the second, and that gain is counted. One that runs out of steps may have up to 50 meV left. The size correction (after Kumagai and Oba) uses a static permittivity of 5.7 to 7.5 by axis.", "Only the nearest neighbours are listed, so longer bonds may be left out.", "The remaining notes are on the crystal's structure and ground state.", "The gap of a halide in r²SCAN is typically 25 to 35% too narrow, by our tests."], "caution": "Some of these results are doubtful; see the notes after them.", "values": {"host_band_gap_eV": 8.74, "stable_charges": [2, 1, 0, -1], "transition_levels": [{"charges": "+2/+1", "above_valence_band_eV": 0.84, "below_conduction_band_eV": 7.9}, {"charges": "+1/0", "above_valence_band_eV": 1.96, "below_conduction_band_eV": 6.78}, {"charges": "0/-1", "above_valence_band_eV": 4.83, "below_conduction_band_eV": 3.91}]}, "structure": {"cell": {"a": 5.61, "c": 4.614}, "sites": [["K", "2d", "1/3", "2/3", 0.2991], ["Ge", "1a", 0, 0, 0], ["F", "6i", 0.1539, 0.8461, 0.7805]], "relaxed_in": "r²SCAN", "starting_structure": "a measured one from the Crystallography Open Database"}, "ground_state": {"method": "r²SCAN", "program": "our DFT code", "energy_above_hull_meV_per_atom": 0, "magnetic_order": "none"}, "notes_on_the_results": {"notes": ["VASP then ran HSE06 on four of the defect's structures and on the perfect cell, with the atoms held. Those are the states that were stable in r²SCAN or might become so, and the hybrid hasn't tested any other charge. The valence-band top is the perfect cell's highest level, moved by r²SCAN's step from its k-point to the true top, and the gap of 8.7 eV is HSE06's by our DFT code.", "As the Fermi level rises through the gap, the defect's charge goes from +2 to +1, then 0, then −1. (+2/+1) lies 0.84 eV above the valence-band top and 7.90 eV below the conduction-band bottom. (+1/0) lies 1.96 eV above the valence-band top and 6.78 eV below the conduction-band bottom. (0/−1) lies 4.83 eV above the valence-band top and 3.91 eV below the conduction-band bottom.", "Counting from the valence-band top, the study from r²SCAN's energies, in the same gap, has (+2/+1) at 0.82 eV; (+1/0) at 1.84 eV; (0/−1) at 4.81 eV.", "At a charge of −1, it has 1 Ge at 1.73 Å, where F had 1 Ge at 1.81 Å. At a charge of 0, with one unpaired electron and 92% of the atoms' spin on one O, it has 1 Ge at 1.84 Å, where F had 1 Ge at 1.81 Å. At a charge of +1, it has 1 F at 1.49 Å and 1 Ge at 1.95 Å, where F had 1 Ge at 1.81 Å, and lies 0.6 Å off the site, and one F atom has moved 0.9 Å towards the defect's site. At a charge of +2, with one unpaired electron and 81% of the atoms' spin on one O, it has 1 F at 1.38 Å, where F had 1 Ge at 1.81 Å (of which 1 Ge is now 2.23 Å away), and lies 0.6 Å off the site, and one F atom has moved 1.1 Å towards the defect's site.", "At a charge of +2, HSE06 leaves a force of 1.4 eV/Å, net of any in the perfect cell, on an atom, so that state might gain up to some tenths of an eV by relaxing.", "In the study in r²SCAN, the last hole at a charge of +2 and +1 is bound hardly more deeply, if at all, than one that traps itself in the perfect crystal, which gains 1.75 eV with its self-interaction avoided. So it may belong or pass to the host, and those charges may not be stable. HSE06 often makes so wide a gap too narrow, by a few tenths of an eV or, in the widest, by over 2 eV, so levels may lie further from one edge or both than is given, and one just inside the true gap may be missed."], "on_the_method": {"known_error": "Only two deep acceptors' levels were checked, which were 0.06 and 0.13 eV deeper than measured."}}, "run_times": {"this_property": ["Our DFT code, r²SCAN single point (9 atoms, 80 k-points): 5 s on 4 vCPUs (AMD EPYC).", "Our DFT code, HSE06 single point with band energies (9 atoms, 48 k-points, bands at 2 k-points): 18 s on 16 vCPUs (AMD EPYC).", "Our DFT code, r²SCAN single point with band energies (9 atoms, 175 k-points, bands at 4 k-points): 7 s on 4 vCPUs (AMD EPYC).", "Our DFT code, r²SCAN DFPT Γ-point phonons, permittivity and Born charges with their ground state (9 atoms, 80 k-points, further k-points of its own for the field's response): 13 s on 16 vCPUs (AMD EPYC).", "pydefect, finite-size charge corrections, 19 runs: 2 to 4 s each on 4 vCPUs, summing to 43 s.", "Its runs, timed or not, include those on the perfect crystal, and the semilocal search for the defect's structures."]}}